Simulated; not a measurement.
{"formula": "Y3AsTe2", "space_group": "C2/m", "property": "Bader charges", "method": {"name": "r²SCAN+rVV10, with Bader's analysis of the density", "program": "our DFT code", "known_error": "In our tests on over 100 crystals, our DFT code's and VASP's mean charges of an element differed by 0.01 e in the median, and by about 0.3 e at most, in perchlorates, where our DFT code's match a calculation with all the electrons."}, "notes": ["Sites are numbered by element in the order of the structure's list, and are given only where an element's atoms differ by 0.05 e or more.", "A Bader charge is not an oxidation state: in a salt it's usually smaller, and in an alloy it also counts how the atoms share the space.", "Our own script averages the atoms' charges, and gives any maximum of the density on a bond between two like atoms of a non-metal or metalloid to those atoms.", "Electrons between the atoms, as in an electride, count as an atom's unless the density has a maximum there.", "The values leave out spin–orbit coupling."], "structure": {"cell": {"a": 7.354, "b": 12.71, "c": 7.468, "beta": 109.11}, "sites": [["Y", "4i", 0.281, 0, 0.7805], ["Y", "8j", 0.2475, 0.3236, 0.7754], ["As", "4g", 0, 0.3319, 0], ["Te", "2a", 0, 0, 0], ["Te", "2d", 0, 0.5, 0.5], ["Te", "4h", 0, 0.16, 0.5]], "relaxed_in": "r²SCAN+rVV10", "starting_structure": "a calculated one from the Alexandria database"}, "values": {"mean_charges_e": {"Y": 1.69, "As": -2.1, "Te": -1.49}, "charges_of_unlike_sites_e": {"Te1": -1.55, "Te2": -1.47, "Te3": -1.47}, "mean_basin_volumes_Å3": {"Y": 16.7, "As": 34.4, "Te": 40.2}}, "ground_state": {"method": "r²SCAN+rVV10", "program": "our DFT code", "energy_above_hull_meV_per_atom": 12, "magnetic_order": "none"}, "run_times": {"this_property": ["Our DFT code, r²SCAN+rVV10 single point with Bader charges (12 atoms, 256 k-points): 24 s on 16 vCPUs (Intel Xeon)."]}}